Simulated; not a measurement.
{"formula": "Ni3Pd", "space_group": "P6_3/mmc", "property": "relaxed structure and formation energy", "method": {"name": "r²SCAN", "program": "dft", "known_error": "On magnetic metals in our tests, it missed measured formation enthalpies by 0.08 eV per atom and volumes by 2% on average. Its competing phases and elements may have used any of our builds. Put on one zero, their energies agreed within 0.13 meV per atom in nine of ten, but about one magnetic run in fifty ended in another state."}, "notes": ["A learned potential took the relaxation's first steps, and DFT finished it. No distortion of lower symmetry was looked for, except any that an order of spins or orbitals brings, so the crystal may be unstable against one.", "The hull is built from a list of measured and predicted phases of these elements, in the same method. Most of those were relaxed by a learned potential and then loosely by DFT, which in a few left the potential's cell as it was.", "In our tests the cohesive energies of 22 transition metals missed by 0.4 eV per atom on average, and a compound carries its elements' errors in proportion.", "The states at the Fermi level are averaged over about 0.1 eV.", "The formation energy is relative to ferromagnetic fcc Ni and fcc Pd (ferromagnetic in r²SCAN, unlike the real metal; the moments lower that metal by about 10 meV per Pd atom).", "r²SCAN can give a metal moments that are too large, or that the real one lacks, and can choose the wrong order."], "structure": {"cell": {"a": 5.077, "c": 4.218}, "sites": [["Ni", "6h", 0.8379, 0.6758, 0.25], ["Pd", "2c", "1/3", "2/3", 0.25]], "relaxed_in": "r²SCAN", "before_relaxation": {"source": "a calculated one from the Open Quantum Materials Database", "space_group": "P6_3/mmc", "cell": {"a": 5.145, "c": 4.169}, "sites": [["Ni", "6h", 0.8386, 0.6772, 0.25], ["Pd", "2c", "1/3", "2/3", 0.25]]}}, "values": {"formation_energy_eV_per_atom": 0.073, "energy_above_hull_meV_per_atom": 80, "cohesive_energy_eV_per_atom": 4.44, "band_gap_eV": 0.0, "states_at_fermi_level_per_eV_per_atom": 1.28, "unenhanced_sommerfeld_coefficient_mJ_per_K2_per_mol_of_atoms": 3.01, "density_g_per_cm3": 9.97, "volume_Å3_per_atom": 11.77, "magnetic_order": "ferromagnetic", "kind_of_order_is_decided_in_this_method": true, "net_moment_μB_per_formula_unit": 2.57, "dimensions_of_bonding": 3, "is_polar": false, "nearest_neighbours_Å": {"Ni–Ni": 2.47, "Ni–Pd": 2.54}, "neighbours": {"Ni": "8 Ni (2 at 2.47, 4 at 2.55 and 2 at 2.61 Å) and 4 Pd (2 at 2.54 and 2 at 2.59 Å) [anticuboctahedron]", "Pd": "12 Ni (6 at 2.54 and 6 at 2.59 Å) [anticuboctahedron]"}, "shortest_distances_of_other_pairs_Å": {"Pd–Pd": 3.61}, "lowest_mixture_of_other_formulas": [{"formula": "Ni", "share_of_atoms": 0.667}, {"formula": "NiPd3", "space_group": "P4/mmm", "share_of_atoms": 0.333, "formation_energy_eV_per_atom": -0.023, "structure_is_by_analogy": true}], "energy_above_that_mixture_meV_per_atom": 80}, "measured": ["Measured on Ni0.75Pd0.25 (alloy, Fm-3m): saturation moment per atom 0.59 μB."], "notes_on_the_results": {"notes": ["Another structure of this formula, one built by analogy with a form of Ni₃Pt, in space group Pm-3m, lies 36 meV per atom below the crystal. That structure has a formation energy of 0.037 eV per atom and 11.8 Å³ per atom, and is listed with 4 atoms in its primitive cell. On its own mesh of k-points, that structure's gap is zero in r²SCAN."]}, "run_times": {"relaxation_and_ground_state": ["The learned potential PET-OMat, first guess at the structure, which DFT may not use (8 atoms): 8 s on 4 vCPUs (Intel Xeon).", "r²SCAN single point, 10 runs (8 atoms): from 6 s (441 k-points, light settings) to 48 s (1,200 k-points, spin-polarised) on 4 vCPUs (AMD EPYC), summing to 3.1 min.", "r²SCAN single point, 7 runs (16 atoms, spin-polarised): from 9 s (245 k-points, light settings) to 49 s (240 k-points, light settings) on 16 vCPUs (AMD EPYC), summing to 2.6 min.", "r²SCAN relaxation, 4 runs (spin-polarised): from 9 s (8 atoms, 576 k-points, 5 steps) to 35 s (16 atoms, 320 k-points, 8 steps) on 16 vCPUs (AMD EPYC), summing to 90 s.", "r²SCAN single point with band energies (8 atoms, 1,200 k-points, bands at 209 k-points, spin-polarised): 18 s on 16 vCPUs (AMD EPYC).", "Together these used 84 vCPU-minutes."]}}